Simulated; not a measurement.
{"formula": "CaNb2O6", "space_group": "Pbcn", "property": "the gap, split-off energies, and Rashba and valley splittings of an insulator", "method": {"name": "a study of the band edges with spin–orbit coupling, starting from the crystal as relaxed in r²SCAN", "program": "dft", "settings": {"functional": "r2SCAN"}, "run_in": "r²SCAN with spin–orbit coupling", "as_run": ["The DFT code calculated the crystal again in r²SCAN with spin–orbit coupling, self-consistently and with no atom moved."], "in_general": "The DFT code finds the band edges self-consistently with spin–orbit coupling, on the ground state's structure. A Rashba or other linear coefficient is half the slope at which the spins' branches part, from where time reversal joins them. In r²SCAN, split-off energies lie typically 5% under the measurements in Carrier and Wei (arXiv:cond-mat/0403409). One giant Rashba splitting matches Sakano's photoemission (arXiv:1205.3005). The gaps are too narrow. The DFT code gives the levels and spins. Our own scripts take their differences and slopes, and take the crystal field out of a split-off energy by Hopfield's model."}, "notes": ["The DFT code calculated the crystal again in r²SCAN with spin–orbit coupling, self-consistently and with no atom moved.", "The crystal has an inversion, which with time reversal keeps every level twofold, so no band's spins are split."], "values": {"band_gap_with_spin–orbit_coupling_in_r²SCAN_in_eV": 4.22, "split-off_energy_of_the_valence_edge_in_r²SCAN_in_eV": null, "spin_splitting_at_the_valence_edge_in_r²SCAN_in_meV": 0, "linear_coefficient_of_the_valence_edge's_spin_splitting_in_r²SCAN_in_eV_Å": 0, "share_of_Rashba's_pattern_in_the_valence_edge's_spins_in_r²SCAN_in_%": 0, "share_of_the_valence_edge's_spins_on_one_axis_in_r²SCAN_in_%": null, "overall_share_of_the_valence_edge's_spins_on_one_axis_in_r²SCAN_in_%": null, "split-off_energy_of_the_conduction_edge_in_r²SCAN_in_eV": null, "spin_splitting_at_the_conduction_edge_in_r²SCAN_in_meV": 0, "linear_coefficient_of_the_conduction_edge's_spin_splitting_in_r²SCAN_in_eV_Å": 0, "share_of_Rashba's_pattern_in_the_conduction_edge's_spins_in_r²SCAN_in_%": 0, "share_of_the_conduction_edge's_spins_on_one_axis_in_r²SCAN_in_%": null, "overall_share_of_the_conduction_edge's_spins_on_one_axis_in_r²SCAN_in_%": null, "valley_splitting_of_the_valence_edge_in_r²SCAN_in_meV": 0}, "structure": {"cell": {"a": 15.001, "b": 5.784, "c": 5.218}, "sites": [["Ca", "4c", 0, 0.2221, 0.25], ["Nb", "8d", 0.1651, 0.3138, 0.7009], ["O", "8d", 0.0884, 0.0986, 0.5954], ["O", "8d", 0.0997, 0.4304, 0.9916], ["O", "8d", 0.243, 0.3599, 0.3766]], "relaxed_in": "r²SCAN", "starting_structure": "a measured one from the Crystallography Open Database"}, "notes_on_the_results": {"notes": ["Band gap with the coupling: 4.22 eV, indirect, from a point near k = (0, 0, 0.32) to Γ, against 4.22 eV without it. At the conduction edge's k-point the direct gap is only 90 meV wider. Here k is in the reciprocal axes of the conventional cell.", "Without the coupling, neither edge is a threefold level that lies clear of the other bands, so no split-off energy is given."]}, "run_times": {"this_calculation": ["r²SCAN+SOC single point with band energies (36 atoms, 24 k-points, with a search for the band edges over many further k-points): 22 min on 16 vCPUs (AMD EPYC)."]}}